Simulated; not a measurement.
{"formula": "ZnNiO2", "space_group": "R-3m", "property": "surface energy and band edges", "of": {"face": "(1 0 -1 7)", "termination": "half a plane of Zn, with O at 0.42 Å beneath it as cut"}, "method": {"name": "r²SCAN+U (U = 2.4 eV on Ni) on a slab, with HSE06 for the band edges that are marked so", "program": "dft"}, "notes": ["The cut leaves half of one plane on each side, and a face that ends in a whole plane can have very different values.", "The cut breaks 21.5 Zn–O (2.12 Å) and 8.6 Ni–O (2.10 Å) bonds per nm², for the two new faces together.", "With a U, the d or f electrons at a face may have several states, and no other was sought.", "The slab is bare and stoichiometric. A learned potential (PET-OMat) chose its cut and starting positions, from which r²SCAN+U relaxed it, with its middle held.", "The remaining notes are on the crystal's structure and ground state.", "In our tests on oxides of divalent Mn or Ni, the gap in r²SCAN with a U was mostly too narrow, by up to 1.8 eV.", "r²SCAN+U can choose the wrong magnetic order, or give one to a crystal that really has none."], "caution": "Some of these results are doubtful; see the notes after them.", "structure": {"cell": {"a": 2.991, "c": 14.633}, "sites": [["Zn", "3a", 0, 0, 0], ["Ni", "3b", 0, 0, 0.5], ["O", "6c", 0, 0, 0.2488]], "relaxed_in": "r²SCAN+U (U = 2.4 eV on Ni)", "starting_structure": "a calculated one from the Alexandria database", "slab": {"atoms": 88, "thickness_A": 17.9, "surface_cell": {"a": 2.99, "b": 15.53, "gamma": 90.0}}}, "values": {"surface_energy_J_per_m2": null, "ionisation_energy_eV": null, "electron_affinity_eV": null}, "ground_state": {"method": "r²SCAN+U", "program": "dft", "energy_above_hull_meV_per_atom": 61, "magnetic_order": "antiferromagnetic"}, "notes_on_the_results": {"notes": ["The slab, or the cell that it's set against, may not have kept the crystal's state of spins and orbitals, since the slab has under a quarter of that cell's gap. So its figures are unreliable, and none is given as a value."], "on_the_method": {"known_error": "None applies, since it gives no value."}}, "run_times": {"this_property": ["The learned potential PET-OMat, first guess at the structure, which DFT may not use (8 atoms): 10 s on 4 vCPUs (AMD EPYC).", "The learned potential PET-OMat, screening and relaxations of candidate slabs, 3 runs (at most 96 atoms): from 30 s (1 face) to 1.8 min (12 faces) on 16 vCPUs (Intel Xeon), summing to 2.9 min.", "r²SCAN+U relaxation in a fixed cell (40 atoms, 12 k-points, spin-polarised, cell with vacuum, 4 steps): 62 s on 4 vCPUs (AMD EPYC).", "r²SCAN+U relaxation in a fixed cell, 11 runs (spin-polarised, cell with vacuum): from 46 s (64 atoms, 12 k-points, 4 steps) to 11 min (88 atoms, 39 k-points, 4 steps) on 16 vCPUs, summing to 32 min.", "r²SCAN+U single point, 2 runs (spin-polarised): 22 s (8 atoms, 420 k-points) and 1.7 min (40 atoms, 14 k-points, cell with vacuum) on 4 vCPUs (Intel Xeon).", "r²SCAN+U single point, 16 runs (spin-polarised): from 10 s (16 atoms, 120 k-points) to 13 min (88 atoms, 76 k-points, cell with vacuum) on 16 vCPUs, summing to 51 min.", "r²SCAN+U single point (8 atoms, 168 k-points, spin-polarised): 10 s on 4 vCPUs (AMD EPYC 9R45).", "r²SCAN+U single point with band energies, 5 runs (spin-polarised, cell with vacuum): from 2.4 min (48 atoms, 30 k-points, bands at 27 k-points) to 31 min (88 atoms, 76 k-points, bands at 27 k-points) on 16 vCPUs (Intel Xeon), summing to 57 min.", "r²SCAN+U single point with band energies (8 atoms, 98 k-points, bands at 1 k-point, spin-polarised): 7 s on 4 vCPUs (Intel Xeon).", "HSE06 single point with band energies (8 atoms, 98 k-points, bands at 1 k-point, spin-polarised): 11 s on 16 vCPUs (Intel Xeon).", "HSE06 single point, 5 runs (spin-polarised, cell with vacuum): from 3.9 min (40 atoms, 10 k-points) to 42 min (56 atoms, 14 k-points) on 16 vCPUs (Intel Xeon), summing to 84 min.", "Together these used 61 vCPU-hours.", "These runs were for 5 cuts of its faces together."]}}